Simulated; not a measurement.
{"formula": "MnFeRhGa", "space_group": "P-4m2", "property": "magnetocrystalline anisotropy and orbital moments", "method": {"name": "r²SCAN with spin–orbit coupling, in the projected form, by second variation, summed by tetrahedra, without the spins' canting", "program": "dft", "known_error": "On 20 ferromagnetic metals in our tests, given their measured structures and orders, it had the measured easy direction for 16 and the anisotropy constant within a factor of two for 10, but another order can reverse its sign. r²SCAN has no unique form for spins that can tilt. On 60 random magnets with small cells, in the DFT code but with smearing, older PAW data and coarser k-meshes, the spin–orbit part in its multicollinear form, which we trust less, differed from the projected form's by a median of 21%, and had the other sign for 6."}, "notes": ["The remaining notes are on the crystal's structure and ground state.", "r²SCAN puts the magnetic metals Cr, Fe and Co too low in energy beside many of their compounds, so one that has been made can seem unstable, most of all where that element is among its competing phases.", "r²SCAN can give a metal moments that are too large, or that the real one lacks, and can choose the wrong order."], "values": {"anisotropy_constant_MJ_per_m3": -1.17, "anisotropy_energy_meV_per_magnetic_atom": -0.19, "easy_plane_at_right_angles_to": "c", "direction_is_clear_of_the_k_point_error": true, "field_that_turns_it_out_of_the_plane_T": 6.1, "spin_magnetisation_T": 0.48, "orbital_moments_μB": {"spins along c": {"Mn2": 0.021, "Mn1": 0.02, "Fe": 0.051, "Rh": -0.002}, "spins along a": {"Mn2": 0.018, "Mn1": 0.02, "Fe": 0.056, "Rh": 0.005}}}, "structure": {"cell": {"a": 3.979, "c": 6.704}, "sites": [["Mn", "1a", 0, 0, 0], ["Mn", "1c", 0.5, 0.5, 0.5], ["Fe", "2g", 0, 0.5, 0.2445], ["Rh", "2g", 0, 0.5, 0.7461], ["Ga", "1b", 0.5, 0.5, 0], ["Ga", "1d", 0, 0, 0.5]], "relaxed_in": "r²SCAN", "starting_structure": "a calculated one from the Alexandria database"}, "ground_state": {"method": "r²SCAN", "program": "dft", "energy_above_hull_meV_per_atom": 104, "magnetic_order": "ferrimagnetic"}, "notes_on_the_results": {"notes": ["In the calculated order, spins are opposed in all of the Fe–Mn1 pairs at 2.58 Å and in none of the Fe–Mn2 pairs at 2.63 Å. An element's sites are numbered as they come in the structure. The real crystal's pattern can be another.", "Spin–orbit coupling is added to the collinear state by second variation. In r²SCAN the spin moments within atomic spheres are Mn2 3.54, Mn1 −3.76, Fe 2.46, Rh 0.05, Ga2 −0.10 μB. The magnetic atoms are taken to be those of Mn2, Mn1 and Fe.", "The spins lie in the plane at right angles to c. Along c they cost 0.193 meV per magnetic atom more, so K = −1.17 MJ/m³, to within about 0.07 from the k-points and how they are summed.", "In meV per magnetic atom, the energy along a less that along c is made of −0.146 from spin–orbit coupling in second variation with smearing, −0.016 from removing the smearing and −0.030 from the dipolar fields between the atoms (without a sample's shape). Half the change in each element's spin–orbit energy is Mn −0.028, Fe −0.070, Rh −0.045, Ga +0.001. That splits what two elements cause together equally between them, and would add up to the first part if second order were exact.", "Orbital moments are means over a site's atoms, projected on orthogonalised (Löwdin) atomic orbitals, in second variation, and positive where parallel to the atom's spin.", "As a magnet it has no easy axis, and so no magnetic hardness.", "The dipolar part is summed over the spin density of the run without spin–orbit coupling. It leaves out each atom's field on itself, taking an atom to be all the points that lie nearest to it. With touching spheres as the atoms, it would be −0.031 meV per magnetic atom, in place of −0.030.", "In its projected form, r²SCAN sees the spin density only along the direction that is being tested, so a tilt of the spins away from that direction has no exchange field. Symmetry lets the spins cant when they lie along some of these directions. The projected form leaves out the energy of that canting, which can exceed the whole anisotropy, and reverse its sign.", "The finest k-mesh has 5,832 points. The directions' energies are summed on it by tetrahedra, which have no smearing but converge more slowly with the k-mesh. The density, the spin and orbital moments and the elements' shares have a Gaussian smearing of 0.1 eV. The PAW data and the cutoff, of 561 eV, are the defaults of the DFT code.", "The anisotropy is for 0 K, and includes the dipolar energy. We haven't tested the orbital moments against measurements. The anisotropy belongs to the distorted crystal, and can be quite different in space group F-43m, with which the relaxation began.", "The remaining notes are on the crystal's structure and ground state.", "The crystal's structure is within 0.1 Å of space group I-4m2.", "The crystal's relaxation began in space group F-43m with 4 atoms in the primitive cell, and didn't keep that symmetry."]}, "run_times": {"this_property": ["r²SCAN single point (16 atoms, 216 k-points, spin-polarised): 50 s on 8 vCPUs (Intel Xeon).", "NumPy and SciPy, dipolar sum over the spin density: 6 s on 8 vCPUs (Intel Xeon).", "r²SCAN single point with force-theorem magnetic anisotropy, continued from the converged state, 2 runs (16 atoms, 216 k-points, spin-polarised): 12 min (1,728-point k-mesh for the non-self-consistent bands) and 30 min (5,832-point k-mesh for the non-self-consistent bands) on 8 vCPUs (Intel Xeon).", "Together these used 5.7 vCPU-hours."]}}